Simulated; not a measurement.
{"formula": "AgGaO2", "space_group": "R-3m", "property": "spin–orbit splittings at the band edges", "method": {"name": "r²SCAN with spin–orbit coupling", "program": "dft", "known_error": "In our tests on 11 semiconductors with no atom heavier than tellurium, r²SCAN's split-off energies were typically 5% under the measured ones (in Carrier and Wei, arXiv:cond-mat/0403409), while its gaps are usually too narrow, and its spin splittings have had only one test against measurement (Sakano et al., arXiv:1205.3005)."}, "notes": ["The bands, and so the gap, were made self-consistent with spin–orbit coupling, with no atom moved.", "The crystal has an inversion, which with time reversal keeps every level twofold, so no band's spins are split.", "Coordinates of k are in the reciprocal axes of the conventional cell.", "The remaining notes are on the crystal's structure and ground state.", "r²SCAN puts Cu's and Ag's filled d levels too high, so such a compound's gap is typically 0.8 to 1.5 eV too narrow, and can close."], "values": {"r²SCAN_gap_without_the_coupling_eV": 1.1, "r²SCAN_gap_with_the_coupling_eV": 1.09, "valence_top_at": "zone-boundary point k = (0, 0.5, 1)", "conduction_bottom_at": "Γ", "valence_spin_splitting_meV": 0, "valence_spin_splitting_coefficient_α_eV_Å": 0, "conduction_spin_splitting_meV": 0, "conduction_spin_splitting_coefficient_α_eV_Å": 0}, "measured": ["Measured: band gap 2.38 eV (α, delafossite).", "Measured: optical gap 2.4 eV (powder, optical onset)."], "structure": {"cell": {"a": 2.984, "c": 18.626}, "sites": [["Ag", "3a", 0, 0, 0], ["Ga", "3b", 0, 0, 0.5], ["O", "6c", 0, 0, 0.1128]], "relaxed_in": "r²SCAN", "starting_structure": "a calculated one from the Open Quantum Materials Database"}, "ground_state": {"method": "r²SCAN", "program": "dft", "energy_above_hull_meV_per_atom": 0, "magnetic_order": "none"}, "notes_on_the_results": {"notes": ["Without the coupling, neither edge is a threefold level that lies clear of the other bands, so no split-off energy is given."]}, "run_times": {"this_property": ["r²SCAN+SOC single point with band energies (4 atoms, 256 k-points, with a search for the band edges): 15 s on 4 vCPUs (AMD EPYC)."]}}